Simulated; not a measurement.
{"formula": "HoRhGe2", "space_group": "Immm", "property": "electron–phonon coupling and superconductivity", "method": {"name": "Harmonic phonons and their coupling to the electrons by linear response in r²SCAN, without spin–orbit coupling, and then the isotropic Eliashberg equations, with an assumed μ* of 0.13, the conventional value (arXiv:cond-mat/9604124), which we take at the phonons' root mean square energy", "program": "our DFT code", "known_error": "In our tests on 39 superconductors it gave 0.3 to 5.5 times the measured transition temperature, and typically 1.3 times, on 20 its λ was typically 1.5 times the value inferred from experiment, and a few metals that hardly superconduct, or don't, got transitions of up to 12 K, but no crystal in those tests has 4f moments."}, "notes": ["The mesh of phonons stands for a supercell 13 Å wide. The electrons' smearing of 0.4 eV, with which the phonons were calculated, can hide a weak charge-density wave. For the sums over the Fermi surface, the phonons and their coupling were interpolated onto a much denser mesh.", "The 4f moments of Ho, which would break the pairs and could remove any transition, are left out.", "A transition temperature of zero means that none was found down to 0.1 K.", "The remaining notes are on the crystal's structure and ground state.", "Ho is calculated as trivalent, with its 4f electrons held in the core, so their moment and levels are left out. Its PAW file is pslibrary's, regenerated with an added f projector that was set by agreement with VASP."], "caution": "Some of these results are doubtful; see the notes after them.", "structure": {"cell": {"a": 4.248, "b": 8.832, "c": 15.838}, "sites": [["Ho", "4g", 0, 0.2352, 0], ["Ho", "4i", 0, 0, 0.2059], ["Rh", "8l", 0, 0.2483, 0.3538], ["Ge", "4i", 0, 0, 0.4215], ["Ge", "4j", 0.5, 0, 0.0774], ["Ge", "8l", 0, 0.3467, 0.1985]], "relaxed_in": "r²SCAN", "starting_structure": "a calculated one from the Open Quantum Materials Database"}, "values": {"electron_phonon_coupling_lambda": 0.34, "lambda_by_the_element_that_moves": {"Ho": 0.12, "Rh": 0.07, "Ge": 0.15}, "three_lowest_branches_share_of_lambda_percent": 19, "most_strongly_coupled_share_of_the_zone_that_gives_half_of_lambda_percent": 39, "superconducting_temperature_without_4f_moments_K": 0.0, "superconducting_temperature_at_other_mu_star_without_4f_moments_K": {"0.10": 0.18, "0.16": 0}, "superconducting_temperature_anisotropic_without_4f_moments_K": 0.0, "sommerfeld_coefficient_with_phonon_enhancement_mJ_per_K2_per_mol_of_formula_units": 3.0, "states_of_both_spins_at_fermi_level_per_eV_per_atom": 0.24, "plasma_energy_eV": 3.3, "root_mean_square_fermi_speed_1e6_m_per_s": 0.57, "coupling_weighted_logarithmic_mean_phonon_energy_meV": 12, "coupling_weighted_root_mean_square_phonon_energy_meV": 15, "lambda_times_mean_square_phonon_energy_meV2": 80, "phonon_energy_below_which_half_of_lambda_lies_meV": 12, "highest_phonon_energy_meV": 34}, "ground_state": {"method": "r²SCAN", "program": "our DFT code", "energy_above_hull_meV_per_atom": 0, "magnetic_order_without_4f_moments": "none"}, "notes_on_the_results": {"notes": ["With an eighth of the points on the mesh for the Fermi surface, λ comes out 2% higher. The full mesh's density of states is within 3% of the converged one. The phonons' own mesh wasn't refined. The phonons were calculated directly at none of the wavevectors that would double the primitive cell, so an instability there could be missed."]}, "run_times": {"this_property": ["Our DFT code, r²SCAN single point (16 atoms, 40 k-points): 11 s on 4 vCPUs (Intel Xeon).", "Our DFT code, r²SCAN single point (16 atoms, 288 k-points): 19 s on 16 vCPUs (Intel Xeon).", "Our DFT code, r²SCAN relaxation (16 atoms, 135 k-points, 3 steps): 18 s on 16 vCPUs (Intel Xeon).", "Our DFT code, r²SCAN DFPT electron–phonon coupling with its ground state, Boltzmann resistivity and Eliashberg equations (16 atoms, 243 k-points, 9-point q-mesh, 4,608-point fine k- and q-mesh): 1.8 h on 60 vCPUs (Intel Xeon).", "Together these used 105 vCPU-hours."]}}